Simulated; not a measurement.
{"formula": "HfTiNbPd", "space_group": "P4mm", "property": "optical response and colour of a metal", "method": {"name": "r²SCAN", "program": "dft", "known_error": "In our tests on 21 metals, its reflectance near 633 nm missed the measured one by 4 percentage points in the median, but by 19 to 28 in copper, TiN and AuAl₂, and in an earlier test by 38 in VN."}, "notes": ["The spectrum is that of independent particles, without local fields or spin–orbit coupling. The free electrons' damping isn't calculated, but taken as 0.1 eV. The transitions between bands are smeared by 0.1 eV, and their lifetimes, which would smooth peaks and dips, are left out.", "A reflectance is a flat surface's at normal incidence, and the colour is that of its mirror reflection in daylight. They and ε are means over polarisations. The film is free-standing and has that mean ε, and the sunlight is AM1.5G. The sphere is far smaller than the wavelength, and a value for a range is a mean over photon energy.", "The lowest plasmon is taken as the first energy at which ε₁ rises through zero with an ε₂ under 2, or under 5 if that zero is sharp. The strongest peak of energy loss can lie far higher. Over 8 eV ε₁ often grazes zero, so the plasmon can be many eV wide, and another zero could have counted. Its energy hasn't been tested against measurement."], "values": {"unscreened_plasma_energy_of_free_electrons_eV": 5.1, "least_unscreened_plasma_energy_over_polarisations_eV": 3.95, "polarisation_of_plasmon_and_onset": "across c", "lowest_plasmon_eV": 12.64, "interband_onset_eV": null, "reflectance_percent": {"450 nm": 50, "550 nm": 61, "633 nm": 63, "650 nm": 64}, "permittivity_at_633_nm": {"ε1": -9.0, "ε2": 23}, "interband_ε2": {"0.5 eV": 71, "0.75 eV": 64, "1 eV": 49, "1.25 eV": 33, "1.5 eV": 28, "2 eV": 22, "3 eV": 13, "5 eV": 8.5}, "plasmonic_quality_−ε1/ε2_at_633_nm": 0.39, "colour_CIELAB": {"L*": 82, "a*": -1, "b*": 9, "C*": 9}, "sunlight_absorbed_by_an_opaque_piece_percent": 36, "daylight_through_a_10_nm_film_percent": 24, "width_of_hyperbolic_range_eV": 0.0, "absorption_of_a_small_sphere_in_water_um2_per_um3": {"400 to 700 nm": 16, "700 to 1350 nm": 4.1}, "mean_interband_ε2_from_800_to_2500_nm": 48}, "structure": {"cell": {"a": 3.27, "c": 6.598}, "sites": [["Hf", "1a", 0, 0, 0], ["Ti", "1a", 0, 0, 0.5034], ["Nb", "1b", 0.5, 0.5, 0.2679], ["Pd", "1b", 0.5, 0.5, 0.7471]], "relaxed_in": "r²SCAN", "starting_structure": "a calculated one from the Alexandria database"}, "ground_state": {"method": "r²SCAN", "program": "dft", "energy_above_hull_meV_per_atom": 43, "magnetic_order": "none"}, "notes_on_the_results": {"notes": ["The free electrons' plasma energy is 5.10 eV (5.6 across c and 4.0 along c). The plasmon is given for light polarised across c, where the crystal conducts best. That polarisation's ε₁ first rises through zero at 3.15 eV, but with an ε₂ of 11 that is too damped to count as a plasmon. The lowest zero that is sharp, or has little loss, is the plasmon at 12.64 eV.", "For light polarised across c, the ε₂ of the transitions between bands is already over 1 at 0.3 eV, the lowest energy that is looked at, so no onset is given. A clear window, in which it stays under 1 just above the plasmon, is looked for only where the plasmon lies under 5 eV.", "At 633 nm, by axis, ε is −12 + 26i across c and −3.1 + 18i along c. Depending on the polarisation, it reflects 67% across c and 56% along c, a contrast of 11 points.", "The absorption of a small sphere of it in water has no strong, clear peak between 0.5 and 5 eV, but rises to 61 μm² per μm³ by 5 eV. The sphere's plasmon needs ε₁ near −3.5 and a small ε₂.", "From 2.16 eV to 3.14 eV, ε₁ is negative for one polarisation and positive for another, and that is the widest of several such stretches. But to count as hyperbolic it has to be larger in size than ε₂ in both, and no such range is 0.05 eV wide. Within that stretch it comes nearest at 2.44 eV, where ε is −7.9 + 13i across c and 3.7 + 17i along c."]}, "run_times": {"this_property": ["r²SCAN single point with independent-particle optics (4 atoms, 800 k-points, 400-point k-mesh for the optics, 78 bands, k·p interpolation between the k-points): 71 s on 4 vCPUs (AMD EPYC)."]}}